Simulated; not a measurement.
{"formula": "Au8Zn2Ga", "space_group": "C2/m", "property": "orbital make-up of the electronic states", "method": {"name": "r²SCAN, with Löwdin's projections of the states", "program": "our DFT code", "known_error": "In our tests on 61 crystals, our DFT code and VASP agreed within 0.05 eV on a centre and 1 point on a share nine times in ten, but another choice of orbitals often changes a share by 10 to 60% of itself, and typically moves a centre by 0.1 eV, or by 0.3 for an early metal's d and 0.7 for a metal's p."}, "notes": ["Our DFT code projects the states on free atoms' orbitals, made orthogonal by Löwdin's method, and our own script averages over energy, so counts and shares are approximate.", "A shell's centre is the mean energy of the middle 80% of its filled states, over all its element's atoms, and its marks are the means around their 10% and 90% points. Its count includes its share of the bonds, so a formally empty shell has one too.", "In our tests against measurement (in arXiv:1505.05245 and arXiv:2007.11150), r²SCAN put the d states of Zn and Cd 1.6 to 3.2 eV too high.", "Energies are from the Fermi level, and states are counted down to −12 eV, or −17 for Zn 3d, Ga 4s and Ga 4p. A shell may have gaps between its marks, so its centre is a mean and needn't be a level. Weight in a distant band can pull a mark far out, and the centre too.", "Densities of states are of both spins, and are converged to about 5%, except beside narrow peaks and in dips. Those at the Fermi level are averaged over about 0.1 eV, so beside a steep edge they take in its tail.", "These states are calculated without spin–orbit coupling, which would split Au 5d."], "caution": "Some of these results are doubtful; see the notes after them.", "structure": {"cell": {"a": 14.67, "b": 3.988, "c": 6.572, "beta": 103.37}, "sites": [["Au", "4i", 0.0996, 0, 0.4794], ["Au", "4i", 0.1689, 0, 0.9407], ["Au", "4i", 0.3282, 0, 0.7436], ["Au", "4i", 0.4733, 0, 0.253], ["Zn", "4i", 0.2946, 0, 0.3215], ["Ga", "2a", 0, 0, 0]], "relaxed_in": "r²SCAN", "starting_structure": "a calculated one from the Alexandria database"}, "values": {"filled_shells": {"Au 5d": {"electrons_per_atom": 9.7, "centre_eV": -4.69, "lower_mark_eV": -6.6, "upper_mark_eV": -2.9}, "Zn 3d": {"electrons_per_atom": 10.0, "centre_eV": -7.76, "lower_mark_eV": -8.0, "upper_mark_eV": -6.5}, "Ga 4s": {"electrons_per_atom": 1.4, "centre_eV": -6.69, "lower_mark_eV": -9.5, "upper_mark_eV": -1.2}, "Ga 4p": {"electrons_per_atom": 2.5, "centre_eV": -4.13, "lower_mark_eV": -7.5, "upper_mark_eV": -0.6}}, "states_at_the_fermi_level_per_eV_per_atom": 0.26, "mean_states_per_eV_per_atom_in_ranges_from_the_fermi_level": {"−1.5 to 0 eV": 0.28, "−0.3 to 0 eV": 0.27, "0 to 0.3 eV": 0.26, "0 to 1.5 eV": 0.25}, "shares_at_the_fermi_level_percent": {"Au 5d": 21, "Ga 4p": 12, "Ga 4s": 5, "the rest": 62}, "states_at_the_fermi_level_per_eV_per_atom_of_its_element": {"Au 5d": 0.072, "Zn 3d": 0.005, "Ga 4s": 0.14, "Ga 4p": 0.35}}, "ground_state": {"method": "r²SCAN", "program": "our DFT code", "energy_above_hull_meV_per_atom": 24, "magnetic_order": "none"}, "notes_on_the_results": {"notes": ["Within 1.5 eV of the Fermi level the density of states, per eV and atom and averaged over about 0.1 eV, is highest (0.33) at −1.30 eV. Within 1.5 eV of the Fermi level it is lowest (0.24) at +0.80 eV.", "The rest of the states lies in shells that aren't named, such as most elements' outer s, or in no orbital, as between the atoms. At the Fermi level it is so large that the named shells are a poor description. Most metals' empty p shells aren't projected on, so their neighbours' counts and shares take in part of that weight."]}, "run_times": {"this_property": ["Our DFT code, r²SCAN single point with density of states (11 atoms, 486 k-points, 3,179-point k-mesh for the density of states): 87 s on 16 vCPUs (AMD EPYC)."]}}